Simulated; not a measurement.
{"formula": "TaNbO5", "space_group": "Cc", "property": "effective masses", "method": {"name": "r²SCAN without spin–orbit coupling or phonons, as the bare bands' conductivity masses, averaged over each edge's carriers at 300 K", "program": "The DFT code and BoltzTraP2 26.3.1", "known_error": "In our tests against HSE06 with spin–orbit coupling, r²SCAN's mean masses were 8% off for the electrons of 12 semiconductors and 13% off for the holes of nine, which were mostly too light."}, "notes": ["A carrier's mass is the harmonic mean over directions.", "The distance to the next band is the least at one k-point, among the states within 0.1 eV of the edge.", "The remaining notes are on the crystal's structure and ground state.", "Another structure of this formula, one from our own calculations in space group P-1, lies 47 meV per atom below the crystal.", "In a wide-gap oxide of Ti, V, Nb, Ta, Mo or W, the gap in r²SCAN is typically 0 to 15% below the measured edge of absorption, by our tests."], "structure": {"cell": {"a": 8.301, "b": 6.425, "c": 7.726, "beta": 117.77}, "sites": [["Ta", "4a", 0, 0.0145, 0], ["Nb", "4a", 0.0032, 0.4426, 0.3179], ["O", "4a", 0.0026, 0.0965, 0.2367], ["O", "4a", 0.0305, 0.2961, 0.9322], ["O", "4a", 0.2405, 0.4505, 0.3386], ["O", "4a", 0.2679, 0.0347, 0.6163], ["O", "4a", 0.4852, 0.2049, 0.0181]], "relaxed_in": "r²SCAN", "starting_structure": "a calculated one from the Alexandria database"}, "values": {"electron_mass_mₑ": 1.1, "electron_masses_by_direction_mₑ": {"at 2° from the normal to the bc plane": 0.49, "along b": 1.7, "at 2° from c": 4.2}, "electron_density_of_states_mass_mₑ": 1.4, "effective_density_of_conduction_states_at_300_K_per_cm3": 4.3e+19, "conduction_bottom_at": "Γ", "distance_to_the_next_conduction_band_eV": 0.25, "hole_mass_mₑ": 2.9, "hole_masses_by_direction_mₑ": {"at 6° from the normal to the ab plane": 2.4, "along b": 2.6, "at 6° from a": 4.0}, "hole_density_of_states_mass_mₑ": 3.1, "effective_density_of_valence_states_at_300_K_per_cm3": 1.4e+20, "valence_top_at": "Γ", "distance_to_the_next_valence_band_eV": 0.14}, "ground_state": {"method": "r²SCAN", "program": "dft", "energy_above_hull_meV_per_atom": 50, "magnetic_order": "none"}, "run_times": {"this_property": ["r²SCAN single point with band energies, 5 runs (14 atoms, 60 k-points): from 13 s (bands at 84 k-points) to 28 s (bands at 269 k-points) on 16 vCPUs (AMD EPYC), summing to 1.9 min.", "BoltzTraP2, band interpolation and Boltzmann transport (14 atoms, 7 bands, 609 irreducible k-points): 8 s on 4 vCPUs (Intel Xeon).", "Together these used 30 vCPU-minutes."]}}